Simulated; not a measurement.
{"formula": "Ba4B2ON4", "space_group": "Cmce", "property": "surface energy and band edges", "of": {"face": "(3 1 0)", "termination": "N, with Ba at 0.14 Å beneath it as cut"}, "method": {"name": "r²SCAN on a slab, with HSE06 for the band edges that are marked so", "program": "dft", "known_error": "In our tests on ten faces, ionisation energies were on average 0.4 eV off in HSE06 and 0.8 in r²SCAN, and up to 1.1 and 1.7 too low (MgO), and seven faces' affinities 0.3 and 0.4 eV off on average, and up to 0.9 and 1.2; the surface energy is untested."}, "notes": ["The band edges are the crystal's own, and leave out the face's states in the gap.", "The cut parts a slightly buckled plane of atoms, and a face that ends in the whole plane can have very different values.", "The slab is bare and stoichiometric. A learned potential (PET-OMat) chose its cut and starting positions, from which r²SCAN relaxed it, with its middle held. A reconstruction may have been missed.", "The remaining notes are on the crystal's structure and ground state.", "The gap in r²SCAN is typically 20 to 30% too narrow, by our tests."], "caution": "Some of these results are doubtful; see the notes after them.", "values": {"surface_energy_J_per_m2": 0.71, "ionisation_energy_eV": 2.59, "electron_affinity_eV": -0.65, "ionisation_energy_hse06_eV": 3.03, "electron_affinity_hse06_eV": -0.97, "gap_at_face_eV": 1.59, "filled_surface_states_above_valence_top_eV": 0.12, "empty_surface_states_below_conduction_bottom_eV": 1.53, "tensile_surface_stress_averaged_over_directions_N_per_m": 0.2, "outer_atoms_move_out_from_slab_middle_A": {"N": -1.17}}, "structure": {"cell": {"a": 15.813, "b": 7.295, "c": 7.323}, "sites": [["Ba", "8d", 0.1741, 0, 0], ["Ba", "8f", 0, 0.1936, 0.3065], ["B", "8d", 0.3623, 0, 0], ["O", "4a", 0, 0, 0], ["N", "16g", 0.1342, 0.13, 0.6289]], "relaxed_in": "r²SCAN", "starting_structure": "a measured one from the Crystallography Open Database", "slab": {"atoms": 110, "thickness_A": 21.4, "surface_cell": {"a": 7.32, "b": 13.5, "gamma": 90.0}}}, "ground_state": {"method": "r²SCAN", "program": "dft", "energy_above_hull_meV_per_atom": 0, "magnetic_order": "none"}, "notes_on_the_results": {"notes": ["Relaxing moves Ba atoms by up to 2.1 Å, so the values are of a face that has rearranged, and may no longer end as it was cut.", "The lowest of the face's empty states lies only 0.88 eV under the vacuum level, and so may reach well outside the face.", "The cut breaks 20.2 Ba–N (2.80 to 3.31 Å) and 4.0 Ba–O (2.65 to 2.75 Å) bonds per nm², besides 6.1 Ba–B (2.96 to 2.98 Å) contacts, for the two new faces together."]}, "run_times": {"this_property": ["The learned potential PET-OMat, first guess at the structure, which DFT may not use (22 atoms): 8 s on 4 vCPUs (Intel Xeon).", "The learned potential PET-OMat, screening and relaxations of candidate slabs, 3 runs (at most 128 atoms): from 87 s (1 face) to 5.6 min (12 faces) on 16 vCPUs, summing to 10 min.", "r²SCAN relaxation in a fixed cell, 6 runs (cell with vacuum): from 18 s (44 atoms, 9 k-points, 4 steps) to 3.1 min (110 atoms, 6 k-points, 8 steps) on 16 vCPUs (AMD EPYC), summing to 6.5 min.", "r²SCAN single point, 6 runs: from 15 s (22 atoms, 36 k-points) to 34 s (44 atoms, 9 k-points, cell with vacuum) on 4 vCPUs (AMD EPYC), summing to 2.3 min.", "r²SCAN single point, 6 runs (cell with vacuum): from 14 s (44 atoms, 9 k-points) to 75 s (110 atoms, 6 k-points) on 16 vCPUs (AMD EPYC), summing to 3.1 min.", "r²SCAN single point with band energies, 3 runs (cell with vacuum): from 46 s (66 atoms, 9 k-points, bands at 16 k-points) to 4.3 min (110 atoms, 6 k-points, bands at 14 k-points) on 16 vCPUs (AMD EPYC), summing to 6.6 min.", "r²SCAN single point with band energies (22 atoms, 3×3×3 k-mesh, bands at 1 k-point): 10 s on 4 vCPUs (AMD EPYC).", "HSE06 single point with band energies, 2 runs (22 atoms, 3×3×3 k-mesh): 26 s (bands at 1 k-point) and 28 s (bands at 2 k-points) on 16 vCPUs (AMD EPYC).", "HSE06 single point, 3 runs (cell with vacuum): from 9.2 min (44 atoms, 4 k-points) to 38 min (66 atoms, 2 k-points) on 16 vCPUs (AMD EPYC), summing to 57 min.", "Together these used 23 vCPU-hours.", "These runs were for 3 cuts of its faces together."]}}